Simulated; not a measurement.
{"formula": "CaAl4S7", "space_group": "Pmn2_1", "property": "orbital make-up of the electronic states", "method": {"name": "r²SCAN, with Löwdin's projections of the states", "program": "our DFT code", "known_error": "In our tests on 61 crystals, our DFT code and VASP agreed within 0.05 eV on a centre and 1 point on a share nine times in ten, but another choice of orbitals often changes a share by 10 to 60% of itself, and typically moves a centre by 0.1 eV, or by 0.3 for an early metal's d and 0.7 for a metal's p."}, "notes": ["Our DFT code projects the states on free atoms' orbitals, made orthogonal by Löwdin's method, and our own script averages over energy, so counts and shares are approximate.", "A shell's centre is the mean energy of the middle 80% of its filled states, over all its element's atoms, and its marks are the means around their 10% and 90% points. Its count includes its share of the bonds, so a formally empty shell has one too.", "Energies are from the valence-band top, and states are counted down to −17 eV. A shell may have gaps between its marks, so its centre is a mean and needn't be a level. Weight in a distant band can pull a mark far out, and the centre too.", "The shares of the highest filled and the lowest empty state are means over any states that are degenerate with them. Those within 0.3 eV can differ, since a flatter band nearby can outweigh that state.", "The empty d shell of Ca is projected on for the shares, and not for the counts.", "The d shell of Ca is wide enough to take in part of the neighbours' states, so its weight in the filled states can be too high.", "The remaining notes are on the crystal's structure and ground state.", "The gap in r²SCAN is typically 20 to 30% too narrow, by our tests."], "caution": "Some of these results are doubtful; see the notes after them.", "structure": {"cell": {"a": 15.14, "b": 6.279, "c": 5.874}, "sites": [["Ca", "2a", 0, 0.0213, 0], ["Al", "4b", 0.1206, 0.659, 0.4579], ["Al", "4b", 0.2449, 0.179, 0.4716], ["S", "2a", 0, 0.8483, 0.5537], ["S", "4b", 0.1178, 0.3222, 0.5707], ["S", "4b", 0.1234, 0.6956, 0.0761], ["S", "4b", 0.2466, 0.8288, 0.5811]], "relaxed_in": "r²SCAN", "starting_structure": "a calculated one from the Alexandria database"}, "values": {"filled_shells": {"Al 3p": {"electrons_per_atom": 1.6, "centre_eV": null, "lower_mark_eV": null, "upper_mark_eV": -1.6}, "S 3p": {"electrons_per_atom": 4.9, "centre_eV": -2.03, "lower_mark_eV": -4.6, "upper_mark_eV": -0.4}}, "shares_within_0.3_eV_of_the_valence_band_top_percent": {"S 3p": 93, "Al 3p": 3, "Ca 3d": 1, "the rest": 3}, "shares_within_0.3_eV_of_the_conduction_band_bottom_percent": {"Ca 3d": 31, "Al 3p": 21, "S 3p": 8, "the rest": 40}, "shares_of_the_highest_filled_state_percent": {"S 3p": 94, "Al 3p": 3, "the rest": 3}, "shares_of_the_lowest_empty_state_percent": {"Ca 3d": 27, "S 3p": 8, "Al 3p": 8, "the rest": 57}}, "ground_state": {"method": "r²SCAN", "program": "our DFT code", "energy_above_hull_meV_per_atom": 67, "magnetic_order": "none"}, "notes_on_the_results": {"notes": ["Part of Al 3p lies far down, among the s bands, which pull its lower mark down to −12.5 eV, and can pull its centre too, which comes out at −6.05 eV, so neither is given as a value.", "The rest of the states lies in shells that aren't named, such as most elements' outer s, or in no orbital, as between the atoms. At the conduction-band bottom it is so large that the named shells are a poor description. Most metals' empty p shells aren't projected on, so their neighbours' counts and shares take in part of that weight.", "The remaining notes are on the crystal's structure and ground state.", "Another structure of this formula, one built by analogy with a form of BaAl₄S₇, in space group Pmn2_1 too but with its atoms arranged differently, lies 15 meV per atom below the crystal."]}, "run_times": {"this_property": ["Our DFT code, r²SCAN single point with density of states, 2 runs (24 atoms, 60 k-points, 360-point k-mesh for the density of states): 84 to 98 s each on 16 vCPUs (Intel Xeon).", "Of these, the runs added for the analysis of the shells (methods run: r²SCAN) used 22 vCPU-minutes.", "Of these, the runs added for the analysis of the band edges (methods run: r²SCAN) used 26 vCPU-minutes.", "A calculation may also rest on runs that weren't added for it."]}}